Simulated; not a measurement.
{"formula": "In2F3", "space_group": "C2/m", "property": "band gap", "method": {"name": "HSE06, without phonons or spin–orbit coupling, but for the values that name the coupling", "program": "dft", "known_error": "In our tests on 31 oxides and halides of Zn, Cd, Ga, In, Ge, Sn or Sb, HSE06's gap was nearly always narrower than the measured one, by 0.55 eV on average."}, "notes": ["HSE06's band edges were sought on its k-mesh, at points where the ground state's bands lie at or near their edges, and where its own levels pointed to a narrower gap. So a place that symmetry doesn't fix is usually taken from those bands, and is only rough.", "Coordinates of k are in the reciprocal axes of the conventional cell."], "values": {"band_gap_eV": 1.72, "gap_type": "indirect", "valence_top_at": "zone-boundary point k = (1, 0, 0)", "conduction_bottom_at": "zone-boundary point k = (0, 0, 0.5)", "least_direct_gap_eV": 2.67, "least_direct_gap_at": "near k = (0.92, 0, −0.08)", "band_gap_with_spin_orbit_eV": 1.71}, "structure": {"cell": {"a": 15.227, "b": 4.276, "c": 5.999, "beta": 112.8}, "sites": [["In", "4i", 0.0349, 0, 0.2507], ["In", "4i", 0.2676, 0, 0.7979], ["F", "4i", 0.0874, 0, 0.6434], ["F", "4i", 0.1932, 0, 0.377], ["F", "4i", 0.438, 0, 0.6792]], "relaxed_in": "r²SCAN", "starting_structure": "a calculated one from the Alexandria database"}, "ground_state": {"method": "r²SCAN", "program": "dft", "energy_above_hull_meV_per_atom": 1, "band_gap_eV": 1.28, "magnetic_order": "none"}, "notes_on_the_results": {"notes": ["The gap with spin–orbit coupling is HSE06's, less the 0.01 eV that the coupling takes from the gap in r²SCAN on this structure."]}, "run_times": {"this_property": ["HSE06 single point with band energies (10 atoms, 100 k-points, bands at 3 k-points): 22 s on 16 vCPUs (AMD EPYC).", "r²SCAN+SOC single point with band energies (10 atoms, 48 k-points, with a search for the band edges over many further k-points): 12 s on 16 vCPUs (AMD EPYC).", "Together these used 9.1 vCPU-minutes.", "Of these, the runs added for a study of the band edges with spin–orbit coupling (methods run: r²SCAN+SOC) used 3.2 vCPU-minutes.", "A calculation may also rest on runs that weren't added for it."]}}